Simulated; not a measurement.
{"formula": "C12H14AgF6N6Sb", "space_group": "C2/c", "property": "refractive index and optical absorption", "method": {"name": "r²SCAN+rVV10 by independent particles, moved to HSE06's gap, without excitons, local fields, phonons or spin–orbit coupling", "program": "dft", "known_error": "In our tests on 54 crystals with direct gaps over 1.2 eV, it missed the refractive index measured below the gap by 3% on average, while Abbe numbers were about a quarter too high, and absorption near the edge was often only half the measured."}, "notes": ["Local fields would lower the index and the absorption most for light polarised perpendicular to its chains. If p, d or f levels of Sb form a band edge, spin–orbit coupling mixes them, which can brighten a weak or forbidden transition, though not one that parity forbids, and can shrink the spread between polarisations.", "The onsets share the error of HSE06's gap. In our tests on 80 compounds of Cu or Ag, HSE06 missed the measured gap by 0.35 eV on average, and was usually too narrow.", "Coordinates of k are in the reciprocal axes of the conventional cell.", "The remaining notes are on the crystal's structure and ground state.", "r²SCAN+rVV10 puts Cu's and Ag's filled d levels too high, so such a compound's gap is typically 0.6 to 1.1 eV too narrow, and can close."], "structure": {"cell": {"a": 15.161, "b": 6.679, "c": 15.936, "beta": 107.02}, "sites": [["Ag", "4c", 0.25, 0.25, 0], ["Sb", "4e", 0, 0.5571, 0.25], ["C", "8f", 0.0418, 0.042, 0.4331], ["C", "8f", 0.0558, 0.1133, 0.0736], ["C", "8f", 0.1505, 0.18, 0.5674], ["C", "8f", 0.1653, 0.3552, 0.5235], ["C", "8f", 0.231, 0.0317, 0.3483], ["C", "8f", 0.2497, 0.2006, 0.3061], ["N", "8f", 0.0971, 0.0251, 0.5246], ["N", "8f", 0.1921, 0.1582, 0.6536], ["N", "8f", 0.2242, 0.4946, 0.5662], ["H", "8f", 0.0376, 0.1072, 0.9042], ["H", "8f", 0.0541, 0.2628, 0.0452], ["H", "8f", 0.0743, 0.1387, 0.3961], ["H", "8f", 0.0971, 0.1173, 0.1419], ["H", "8f", 0.1299, 0.3854, 0.4553], ["H", "8f", 0.1822, 0.0812, 0.815], ["H", "8f", 0.2165, 0.2201, 0.2365], ["F", "4e", 0, 0.2739, 0.25], ["F", "4e", 0, 0.8401, 0.25], ["F", "8f", 0.0349, 0.4483, 0.645], ["F", "8f", 0.1254, 0.4381, 0.82]], "relaxed_in": "r²SCAN+rVV10", "starting_structure": "a measured one from the Crystallography Open Database"}, "values": {"refractive_index_at_long_wavelengths": 1.76, "electronic_permittivity": 3.1, "refractive_index_at_589_nm": 1.82, "refractive_index_at_589_nm_by_polarisation": {"at 26° from a": 1.65, "along b": 1.85, "at 43° from c": 1.95}, "birefringence_at_long_wavelengths": 0.238, "birefringence_at_589_nm": 0.299, "abbe_number": 13, "onset_of_direct_absorption_at_1_per_μm_eV": 3.13, "onset_above_band_gap_eV": 0.02, "onset_of_direct_absorption_at_10_per_μm_eV": 3.41, "direct_absorption_at_589_nm_per_μm": 0, "efficiency_of_an_ideal_solar_cell_0.5_μm_thick_by_direct_absorption_percent": 3.2}, "ground_state": {"method": "r²SCAN+rVV10", "program": "dft", "energy_above_hull_meV_per_atom": 241, "magnetic_order": "none"}, "notes_on_the_results": {"notes": ["Every transition is moved up by 0.88 eV, which makes the least direct gap 3.13 eV, as in HSE06. That is also its band gap, to within 0.02 eV.", "The transition across r²SCAN+rVV10's least direct gap, at the zone-boundary point k = (0.5, 0.5, −0.5), is weak: its Kane energy 2|p|²/m is 0.26 eV, as a mean over polarisations. The first transition at that point whose mean Kane energy is 1 eV or more lies 1.52 eV higher.", "Some polarisation reaches 1 per μm at 3.13 eV, and at 3.26 eV all of them do, a spread of 0.13 eV. The first polarisation lies nearly perpendicular to the ab plane and the last at 7° from a, 86° apart.", "Up to 10 eV, the mean ε₂, smoothed by 0.1 eV, has 6 peaks, of which the lowest in energy and the most prominent are 1.3 at 3.5 eV, 3.5 at 4.6 eV, 2.6 at 5.9 eV and 1.9 at 7.3 eV.", "Sunlight (AM1.5G) offers 1.3 mA/cm² above the band gap of 3.12 eV, of which a film 500 nm thick on a mirror, with no reflection at its front, absorbs 1.2. With only the radiative loss of a perfect absorber with that gap, a film's efficiency would be 3.2%.", "The remaining notes are on the crystal's structure and ground state.", "Its volume ends 5% smaller than in the measured structure from which it began. The calculation leaves out thermal and zero-point expansion."]}, "run_times": {"this_property": ["HSE06 single point with band energies (80 atoms, 15 k-points, bands at 6 k-points): 59 s on 32 vCPUs (AMD EPYC).", "r²SCAN+rVV10 single point with independent-particle optics (80 atoms, 24 k-points, 357 bands, k·p interpolation between the k-points): 72 s on 16 vCPUs (AMD EPYC).", "r²SCAN+rVV10 single point with independent-particle optics (80 atoms, 24 k-points, 1 k-point for the optics, 103 empty bands): 50 s on 16 vCPUs (AMD EPYC).", "Together these used 64 vCPU-minutes."]}}